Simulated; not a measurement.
{"formula": "Co2MnGa", "space_group": "Fm-3m", "property": "dilute substitutional solute", "of": {"solute": "Al"}, "method": {"name": "r²SCAN supercell, relaxed in a fixed cell and corrected for its strain", "program": "dft", "known_error": "In pure non-magnetic metals, plain r²SCAN missed 22 measured heats of solution by 0.13 eV on average and up to 0.5, 32 changes of volume by 0.6 Å³ and up to 3.8, with transition metals' the worst, and 18 bindings with a vacancy by 0.07 eV and up to 0.2, and all three heats at saturation were 0.3 to 0.7 eV too high; no compound was checked; no magnet was checked in this functional."}, "notes": ["One atom of Al took the place of one of Ga or Mn or Co in a ferromagnetic supercell of 64 atoms that repeats every 9.8 Å, and the atoms were relaxed in the fixed cell. Each of three unlike sites was calculated.", "The remaining notes are on the crystal's structure and ground state.", "r²SCAN puts the magnetic metals Cr, Fe and Co too low in energy beside many of their compounds, so one that has been made can seem unstable, most of all where that element is among its competing phases.", "r²SCAN can give a metal moments that are too large, or that the real one lacks, and can choose the wrong order."], "values": {"replaces": "Ga", "heat_of_solution_from_its_element_eV": -0.96, "chemical_potential_of_the_replaced_atom_for_that_heat_from_its_element_eV": -0.43, "heat_of_solution_at_saturation_eV": 0.09, "change_of_volume_Å3_per_solute_atom": -0.4}, "structure": {"cell": {"a": 5.677}, "sites": [["Co", "8c", 0.25, 0.25, 0.25], ["Mn", "4a", 0, 0, 0], ["Ga", "4b", 0.5, 0.5, 0.5]], "relaxed_in": "r²SCAN", "starting_structure": "a calculated one from the Materials Project"}, "ground_state": {"method": "r²SCAN", "program": "dft", "energy_above_hull_meV_per_atom": 1, "magnetic_order": "ferromagnetic"}, "notes_on_the_results": {"notes": ["Its heat of solution on Ga is −0.96 eV, counted from fcc Al (space group Fm-3m), so dissolving it gives off heat. That is for the growth of the host that favours the solute most, with a chemical potential, counted from the element at 0 K, of −0.43 eV for Ga, in equilibrium with solid Mn₂CoGa from our own calculations and solid Mn₂Co from our own calculations. The heat would be −0.67 eV on Mn and −0.41 eV on Co, in the growth that favours each. So those differences needn't be site preferences. The Al prefers the site of Ga to that of Mn by 0.33 eV where the host is grown poorest in Ga, and the site of Ga to that of Mn by 0.15 eV where it is poorest in Mn or Co. At saturation the heat on Ga is 0.09 eV, with chemical potentials, counted from the elements at 0 K, of −0.96 eV for Al and −0.34 eV for Ga, in equilibrium with solid Mn₄Co₁₁Ga₅ (structure by analogy), solid Mn₂CoGa from our own calculations and solid Mn₄Co₈Ga₃Al (structure by analogy). That heat depends on how stable solid Mn₄Co₁₁Ga₅, solid Mn₂CoGa and solid Mn₄Co₈Ga₃Al really are, for which only a predicted structure was used. The higher the heat at saturation, the less dissolves.", "With the Al on Ga, relaxing moves the nearest atoms: 8 Co by under 0.01 Å; 6 Mn by 0.01 Å inwards. The Al stays on the site, and as nearest neighbours has 8 Co at 2.45 Å and 6 Mn at 2.83 Å. By the cell's stress and the host's bulk modulus, each atom of Al would shrink the crystal by 0.4 Å³, or 3% of a mean atom's volume. The Al has next to no moment. It changes the crystal's net moment by −0.19 μB.", "On Mn the Al would change the volume by +1.2 Å³, and has 8 Co at 2.45 Å and 6 Ga at 2.87 Å. On Co it would change the volume by +8.4 Å³, and has 4 Mn at 2.53 Å, 4 Ga at 2.57 Å and 6 Co at 2.79 Å.", "No site between the atoms was calculated. Each cell was relaxed again after the Al had been pushed 0.3 Å off its place, so that no symmetry could hold it. That gained no more than 0.02 eV. A lower form may still have been missed. Zero-point motion and the entropy of vibrations are left out."]}, "run_times": {"this_property": ["Choice of a supercell: 3 s on 16 vCPUs (AMD EPYC).", "r²SCAN single point (4 atoms, 3,456 k-points, spin-polarised): 11 s on 4 vCPUs (AMD EPYC).", "r²SCAN single point, 2 runs (4 atoms, 3,456 k-points, spin-polarised): 10 to 11 s each on 4 vCPUs (AMD EPYC).", "r²SCAN single point, 3 runs (64 atoms, 6×6×6 k-mesh, spin-polarised): 86 s to 1.8 min each on 16 vCPUs (AMD EPYC), summing to 4.9 min.", "r²SCAN relaxation in a fixed cell, 9 runs (64 atoms, 3×3×3 k-mesh, spin-polarised): from 20 s (2 steps) to 4.1 min (5 steps) on 16 vCPUs (AMD EPYC), summing to 15 min.", "Together these used 5.4 vCPU-hours.", "Its runs, timed or not, include those on the perfect crystal, but not any shared ones behind its elements' energies and its competing phases."]}}